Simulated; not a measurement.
{"material": "I4/mcm Hf₂Si(001) on Fm-3m TaC(100)", "family": "joints between two conductors", "design": {"substrate": "TaC", "film": "Hf2Si", "fit": 1}, "method": "One abrupt interface between two stoichiometric slabs in vacuum, at 0 K, with the film strained to the substrate. Indices are on the axes of each space group's standard setting. Each crystal was relaxed beforehand in r²SCAN+rVV10 in VASP. The learned potential PET-MAD ranked its faces and endings, and with D3 chose the arrangement, and but for magnetic metals and some other magnets set the film's thinning and inner displacements and each slab's far face, which DFT holds as they are. r²SCAN+rVV10 in our DFT code (PAW, 480 eV, dipole correction) relaxed up to 6 Å on each side of the interface, and the same atoms of each slab alone, for up to three pairs of endings. The values are those of the pair with the highest work of separation less the cost of its two cuts, which is the potential's less what the bare slabs gain in DFT.", "check_against_measurements": {"summary": "The works were compared with published values for 30 pairs. The 6 pairs of solid elements, whose values rest on estimated surface energies, were 0.27 J/m² off (root mean square), but the 24 of a metal on a carbide, nitride or boride, mostly measured as liquid drops and then raised by 28% (the median by which the solid metals' calculated surface energies exceed their liquids' measured surface tensions), were 1.3 J/m² too high on average, and their differences hardly beat predicting none (1.15 against 1.26 J/m²). The work functions of 41 faces, nearly all of elements, were 0.31 eV off, and 0.11 eV too low on average. Works between other compounds, and the distance, are unchecked. About a fifth of the library was added after this comparison: most of its magnets, ordered alloys and semimetals, every crystal of over 24 atoms, and those with Pr, Nd or a noble gas.", "properties": {"work of separation": {"bar": "missed, with an error in a change of 1.18 J/m², against a bar of 0.45 and 1.44 for predicting no change", "least_change_taken_as_resolved": "1.45 J/m²"}, "contact potential": {"bar": "missed, with an error in a change of 0.41 eV, against a bar of 0.30 and 0.82 for predicting no change", "least_change_taken_as_resolved": "0.45 eV"}}}, "warnings": ["Nothing tests how far the two crystals would react in time, or whether this interface could be grown. Other faces, endings or oxygen contents can give very different values."], "substrate": {"formula": "TaC", "space_group": "Fm-3m", "lattice_lengths_A": [4.455, 4.455, 4.455], "face": "(100)", "cells_in_the_ending": 1, "outer_planes_before_relaxing": "TaC, TaC at 2.2 Å", "on_the_relaxed_bare_face": "each element's outermost atom lies at a depth of 0.0 Å for C and 0.2 Å for Ta", "bare_work_function_eV": 3.68}, "film": {"formula": "Hf2Si", "space_group": "I4/mcm", "lattice_lengths_A": [6.538, 6.538, 5.157], "face": "(001)", "cells_in_the_ending": 1, "outer_planes_before_relaxing": "Hf₄, Si₂ at 1.3 Å, Hf₄ at 2.6 Å", "on_the_relaxed_bare_face": "each element's outermost atom lies at a depth of 0.0 Å for Hf and 1.3 Å for Si", "note": "The lattice lengths are the unstrained crystal's, and the bare levels the strained film's.", "bare_work_function_eV": 4.46}, "fit": "1 cell of Hf₂Si(001) on 4 of TaC(100), with [010] along [011], in 39.7 Å² and 78 atoms; the film is strained by −3.6% and −3.6% in the plane and +2.5% along its normal", "values": {"work_of_separation_J_per_m2": 3.92, "shortest_distance_across_A": 2.29, "contact_potential_eV": 0.78}, "standard_errors": {}, "definitions": {"work_of_separation_J_per_m2": "The energy to part the interface into two relaxed slabs, with the film still strained.", "shortest_distance_across_A": "The shortest distance between an atom of the substrate and one of the film.", "contact_potential_eV": "The film's work function less the substrate's, on the bare faces that join."}, "search": ["the learned potential PET-MAD, with D3's dispersion, relaxed 30 placings of 3 pairs of endings, and has a work of separation of 4.11 J/m² for this one", "TaC ends, before relaxing and in one cell of its face, in TaC, TaC at 2.2 Å", "Hf₂Si ends, before relaxing and in one cell of its face, in Hf₄, Si₂ at 1.3 Å, Hf₄ at 2.6 Å"], "other_endings": ["in the same DFT with Hf₂Si ending in Si, Hf₄ at 1.3 Å, Si₂ at 2.6 Å (the cut goes through a plane of Si₂, and leaves it partly filled, with Si), which ranks 1.45 J/m² behind: contact potential +0.83 eV and work of separation 2.42 J/m², with a bare work function of 4.51 eV for Hf₂Si and Si–C nearest across (its joined cell's furthest atom, of C, moved 1.09 Å)"], "bonding": "shortest distance across 2.29 Å (Hf–C, the film's atom first); contacts within 1.17 times their covalent radii and 0.7 Å of both atoms' shortest: Hf–C 10.1 per nm² at 2.29 Å, Hf–Ta 10.1 per nm² at 2.96 Å", "structure": {"cell_A": [[6.301, 0.0, 0.0], [0.0, 6.301, 0.0], [0.0, 0.0, 38.4]], "symbols": "Ta C Ta C Ta C Ta C Ta C Ta C Ta C Ta C Ta C Ta C Ta C Ta C Ta C Ta C Ta C Ta C Ta C Ta C Ta C Ta C Ta C Ta C Ta C Ta C Si Si Hf Hf Hf Hf Si Si Hf Hf Hf Hf Si Si Hf Hf Hf Hf Si Si Hf Hf Hf Hf Si Si Hf Hf Hf Hf", "substrate_atoms": 48, "positions_from_the_learned_potential_A": [[1.58, 1.58, 6.77], [0.0, 3.15, 6.55], [0.0, 6.3, 8.91], [1.58, 1.58, 8.83], [1.58, 1.58, 11.08], [3.15, -0.0, 11.08], [6.3, 0.0, 13.26], [1.58, 1.57, 13.32], [1.59, 1.58, 15.58], [0.0, 6.3, 15.48], [0.0, 6.3, 17.6], [1.6, 1.59, 17.81], [1.58, 4.73, 6.77], [0.0, 0.0, 6.55], [0.0, 3.15, 8.91], [1.58, 4.73, 8.83], [1.58, 4.73, 11.08], [3.15, 3.15, 11.08], [6.3, 3.15, 13.28], [1.57, 4.72, 13.32], [1.57, 4.73, 15.58], [0.0, 3.15, 15.53], [0.0, 3.15, 17.69], [1.55, 4.75, 17.81], [4.73, 1.58, 6.77], [3.15, 3.15, 6.55], [3.15, 6.3, 8.91], [4.73, 1.58, 8.83], [4.73, 1.58, 11.08], [6.3, -0.0, 11.08], [3.15, 6.3, 13.28], [4.72, 1.57, 13.32], [4.74, 1.56, 15.58], [3.15, 6.3, 15.53], [3.15, 6.3, 17.69], [4.75, 1.55, 17.81], [4.73, 4.73, 6.77], [3.15, 0.0, 6.55], [3.15, 3.15, 8.91], [4.73, 4.73, 8.83], [4.73, 4.73, 11.08], [6.3, 3.15, 11.08], [3.15, 3.16, 13.26], [4.73, 4.73, 13.32], [4.72, 4.71, 15.58], [3.15, 3.15, 15.48], [3.15, 3.15, 17.61], [4.71, 4.7, 17.81], [0.0, 3.15, 31.85], [3.15, 0.0, 31.85], [5.25, 1.05, 30.65], [1.05, 5.25, 30.65], [2.1, 2.1, 30.65], [4.2, 4.2, 30.66], [3.15, 6.3, 29.31], [6.3, 3.15, 29.31], [2.16, 4.13, 27.99], [4.14, 2.16, 27.98], [5.31, 5.31, 27.98], [0.99, 0.99, 27.98], [0.0, 3.15, 26.64], [3.15, 6.3, 26.64], [5.32, 0.98, 25.32], [0.99, 5.31, 25.32], [2.16, 2.16, 25.32], [4.14, 4.14, 25.32], [3.15, 6.3, 24.01], [0.0, 3.15, 24.01], [2.17, 4.13, 22.69], [4.13, 2.17, 22.7], [5.32, 5.32, 22.7], [0.98, 0.98, 22.69], [6.3, 3.15, 21.36], [3.15, 0.0, 21.36], [5.14, 1.16, 20.01], [1.16, 5.14, 20.01], [1.99, 2.0, 20.02], [4.31, 4.31, 20.01]], "relaxed_positions_A": [[1.58, 1.58, 6.77], [0.0, 3.15, 6.55], [0.0, 6.3, 8.91], [1.58, 1.58, 8.83], [1.58, 1.58, 11.08], [3.15, 0.0, 11.08], [6.3, -0.0, 13.32], [1.58, 1.58, 13.3], [1.57, 1.57, 15.54], [0.0, 6.3, 15.51], [0.0, 6.3, 17.63], [1.6, 1.6, 17.84], [1.58, 4.73, 6.77], [0.0, 0.0, 6.55], [0.0, 3.15, 8.91], [1.58, 4.73, 8.83], [1.58, 4.73, 11.08], [3.15, 3.15, 11.08], [6.3, 3.15, 13.33], [1.57, 4.73, 13.3], [1.58, 4.72, 15.54], [0.0, 3.15, 15.53], [0.0, 3.15, 17.64], [1.55, 4.75, 17.84], [4.73, 1.58, 6.77], [3.15, 3.15, 6.55], [3.15, 6.3, 8.91], [4.73, 1.58, 8.83], [4.73, 1.58, 11.08], [6.3, 0.0, 11.08], [3.15, 6.3, 13.33], [4.73, 1.57, 13.3], [4.72, 1.58, 15.54], [3.15, 6.3, 15.53], [3.15, 6.3, 17.64], [4.75, 1.55, 17.84], [4.73, 4.73, 6.77], [3.15, 0.0, 6.55], [3.15, 3.15, 8.91], [4.73, 4.73, 8.83], [4.73, 4.73, 11.08], [6.3, 3.15, 11.08], [3.15, 3.15, 13.32], [4.72, 4.72, 13.3], [4.73, 4.73, 15.54], [3.15, 3.15, 15.51], [3.15, 3.15, 17.63], [4.7, 4.7, 17.84], [0.0, 3.15, 31.95], [3.15, 0.01, 31.95], [5.25, 1.05, 30.75], [1.05, 5.25, 30.75], [2.1, 2.1, 30.74], [4.2, 4.21, 30.75], [3.15, 6.3, 29.4], [6.3, 3.15, 29.4], [2.16, 4.14, 28.08], [4.14, 2.16, 28.08], [5.31, 5.31, 28.08], [0.99, 0.99, 28.08], [0.0, 3.15, 26.74], [3.15, 6.3, 26.74], [5.32, 0.98, 25.42], [0.99, 5.31, 25.42], [2.17, 2.17, 25.42], [4.14, 4.14, 25.42], [3.15, 6.3, 24.1], [0.0, 3.15, 24.1], [2.17, 4.13, 22.78], [4.13, 2.17, 22.78], [5.32, 5.32, 22.79], [0.98, 0.98, 22.78], [6.3, 3.15, 21.48], [3.15, 0.0, 21.48], [5.12, 1.19, 20.08], [1.19, 5.11, 20.08], [1.97, 1.97, 20.08], [4.34, 4.34, 20.08]], "largest_force_eV_per_A": 0.037}, "run_times": ["structure search with the learned potential PET-MAD and D3 (78 atoms): 131 s on 16 vCPUs (Intel Xeon).", "r²SCAN+rVV10 relaxation of a slab in our DFT code, 5 runs (30 to 78 atoms): 38 to 714 s each on 16 vCPUs (AMD EPYC, Intel Xeon).", "r²SCAN+rVV10 single point of a slab in our DFT code, 5 runs (30 to 78 atoms): 40 to 206 s each on 16 vCPUs (Intel Xeon)."]}